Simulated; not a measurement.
{"formula": "Rb3AlO3", "space_group": "C2/m", "property": "infrared spectrum", "method": {"name": "r²SCAN, from the harmonic vibrations at Γ and the Born charges", "program": "dft", "known_error": "In our tests of r²SCAN on 200 measured infrared and Raman lines of 41 crystals, half of the frequencies were within 1.6% and nine in ten within 7%, soft ones worst, but no intensity was compared with a measurement."}, "notes": ["By symmetry, the optical modes are 11Ag + 10Bg, seen in Raman spectra alone; and 7Au + 11Bu, seen in infrared spectra alone.", "Only a few kinds of bond are examined in naming a mode's motion, so it may also stretch others.", "The lines are at their harmonic, transverse frequencies. Stability away from Γ wasn't calculated. Intensities are areas, averaged over directions and for a mole of the formula as it's written. A relative one has the largest as 100, and is null where symmetry forbids the line. Brackets give the direction of the field that is absorbed. Only the main shares of the kinetic energy are given.", "The remaining notes are on the crystal's structure and ground state.", "The gap in r²SCAN is typically 20 to 30% too narrow, by our tests."], "caution": "Some of these results are doubtful; see the notes after them.", "structure": {"cell": {"a": 7.27, "b": 11.414, "c": 6.773, "beta": 104.38}, "sites": [["Rb", "4g", 0, 0.1974, 0], ["Rb", "4h", 0, 0.268, 0.5], ["Rb", "4i", 0.3701, 0, 0.1528], ["Al", "4i", 0.1566, 0, 0.6457], ["O", "4i", 0.0979, 0, 0.3662], ["O", "8j", 0.226, 0.3735, 0.2387]], "relaxed_in": "r²SCAN", "starting_structure": "a calculated one from the Materials Project"}, "values": {"infrared_active_lines": 18, "strongest_line_cm-1": 727, "its_intensity_km_per_mol": 589, "total_intensity_km_per_mol": 2685, "highest_polar_longitudinal_frequency_cm-1": 784, "lines": [{"frequency_cm-1": 45, "symmetry": "Bg", "relative_intensity": null, "raman_active": true, "kinetic_energy": "Rb 97%"}, {"frequency_cm-1": 49, "symmetry": "Bu (⊥ b)", "relative_intensity": 1, "raman_active": false, "kinetic_energy": "Rb 97%"}, {"frequency_cm-1": 63, "symmetry": "Bg", "relative_intensity": null, "raman_active": true, "kinetic_energy": "Rb 84%, O 16%"}, {"frequency_cm-1": 74, "symmetry": "Ag", "relative_intensity": null, "raman_active": true, "kinetic_energy": "Rb 100%"}, {"frequency_cm-1": 74, "symmetry": "Bg", "relative_intensity": null, "raman_active": true, "kinetic_energy": "Rb 75%, O 25%"}, {"frequency_cm-1": 77, "symmetry": "Bu (⊥ b)", "relative_intensity": 1, "raman_active": false, "kinetic_energy": "Rb 97%"}, {"frequency_cm-1": 81, "symmetry": "Au (∥ b)", "relative_intensity": 7, "raman_active": false, "kinetic_energy": "Rb 80%"}, {"frequency_cm-1": 87, "symmetry": "Ag", "relative_intensity": null, "raman_active": true, "kinetic_energy": "Rb 99%"}, {"frequency_cm-1": 91, "symmetry": "Bg", "relative_intensity": null, "raman_active": true, "kinetic_energy": "Rb 83%, O 17%"}, {"frequency_cm-1": 92, "symmetry": "Au (∥ b)", "relative_intensity": 7, "raman_active": false, "kinetic_energy": "Rb 67%, O 26%"}, {"frequency_cm-1": 97, "symmetry": "Bu (⊥ b)", "relative_intensity": 4, "raman_active": false, "kinetic_energy": "Rb 90%"}, {"frequency_cm-1": 100, "symmetry": "Ag", "relative_intensity": null, "raman_active": true, "kinetic_energy": "Rb 81%"}, {"frequency_cm-1": 114, "symmetry": "Bg", "relative_intensity": null, "raman_active": true, "kinetic_energy": "Rb 86%"}, {"frequency_cm-1": 119, "symmetry": "Au (∥ b)", "relative_intensity": 9, "raman_active": false, "kinetic_energy": "Rb 67%, O 28%"}, {"frequency_cm-1": 122, "symmetry": "Bu (⊥ b)", "relative_intensity": 1, "raman_active": false, "kinetic_energy": "Rb 95%"}, {"frequency_cm-1": 128, "symmetry": "Bg", "relative_intensity": null, "raman_active": true, "kinetic_energy": "Rb 62%, O 38%"}, {"frequency_cm-1": 144, "symmetry": "Ag", "relative_intensity": null, "raman_active": true, "kinetic_energy": "Rb 45%, O 44%"}, {"frequency_cm-1": 146, "symmetry": "Bu (⊥ b)", "relative_intensity": 35, "raman_active": false, "kinetic_energy": "O 46%, Rb 31%, Al 22%", "motion": "shifts Al₂O₆ groups"}, {"frequency_cm-1": 157, "symmetry": "Ag", "relative_intensity": null, "raman_active": true, "kinetic_energy": "Rb 73%, O 21%"}, {"frequency_cm-1": 164, "symmetry": "Bu (⊥ b)", "relative_intensity": 36, "raman_active": false, "kinetic_energy": "O 44%, Rb 34%, Al 22%", "motion": "shifts Al₂O₆ groups"}, {"frequency_cm-1": 183, "symmetry": "Bg", "relative_intensity": null, "raman_active": true, "kinetic_energy": "O 72%, Al 15%", "motion": "turns Al₂O₆ groups"}, {"frequency_cm-1": 207, "symmetry": "Au (∥ b)", "relative_intensity": 15, "raman_active": false, "kinetic_energy": "O 91%", "motion": "bends Al₂O₆ groups"}, {"frequency_cm-1": 230, "symmetry": "Au (∥ b)", "relative_intensity": 3, "raman_active": false, "kinetic_energy": "O 97%", "motion": "bends Al₂O₆ groups"}, {"frequency_cm-1": 258, "symmetry": "Bg", "relative_intensity": null, "raman_active": true, "kinetic_energy": "O 99%", "motion": "bends Al₂O₆ groups"}, {"frequency_cm-1": 309, "symmetry": "Ag", "relative_intensity": null, "raman_active": true, "kinetic_energy": "O 87%", "motion": "bends Al₂O₆ groups"}, {"frequency_cm-1": 318, "symmetry": "Bg", "relative_intensity": null, "raman_active": true, "kinetic_energy": "O 67%, Al 33%", "motion": "bends Al₂O₆ groups"}, {"frequency_cm-1": 327, "symmetry": "Bu (⊥ b)", "relative_intensity": 9, "raman_active": false, "kinetic_energy": "O 84%, Al 15%", "motion": "bends Al₂O₆ groups"}, {"frequency_cm-1": 349, "symmetry": "Bu (⊥ b)", "relative_intensity": 26, "raman_active": false, "kinetic_energy": "O 88%", "motion": "bends Al₂O₆ groups"}, {"frequency_cm-1": 390, "symmetry": "Ag", "relative_intensity": null, "raman_active": true, "kinetic_energy": "Al 56%, O 43%", "motion": "bends Al₂O₆ groups"}, {"frequency_cm-1": 424, "symmetry": "Au (∥ b)", "relative_intensity": 8, "raman_active": false, "kinetic_energy": "O 80%, Al 19%", "motion": "bends Al₂O₆ groups"}, {"frequency_cm-1": 473, "symmetry": "Ag", "relative_intensity": null, "raman_active": true, "kinetic_energy": "O 62%, Al 37%", "motion": "bends Al₂O₆ groups"}, {"frequency_cm-1": 511, "symmetry": "Ag", "relative_intensity": null, "raman_active": true, "kinetic_energy": "O 80%, Al 20%", "motion": "stretches Al–O antisymmetrically"}, {"frequency_cm-1": 605, "symmetry": "Bu (⊥ b)", "relative_intensity": 38, "raman_active": false, "kinetic_energy": "O 74%, Al 26%", "motion": "stretches Al–O"}, {"frequency_cm-1": 619, "symmetry": "Bu (⊥ b)", "relative_intensity": 61, "raman_active": false, "kinetic_energy": "O 59%, Al 41%", "motion": "stretches Al–O"}, {"frequency_cm-1": 645, "symmetry": "Ag", "relative_intensity": null, "raman_active": true, "kinetic_energy": "O 98%", "motion": "stretches Al–O symmetrically"}, {"frequency_cm-1": 674, "symmetry": "Bu (⊥ b)", "relative_intensity": 93, "raman_active": false, "kinetic_energy": "O 63%, Al 37%", "motion": "stretches Al–O"}, {"frequency_cm-1": 718, "symmetry": "Bg", "relative_intensity": null, "raman_active": true, "kinetic_energy": "O 52%, Al 48%", "motion": "stretches Al–O antisymmetrically"}, {"frequency_cm-1": 727, "symmetry": "Au (∥ b)", "relative_intensity": 100, "raman_active": false, "kinetic_energy": "O 50%, Al 50%", "motion": "stretches Al–O antisymmetrically"}, {"frequency_cm-1": 743, "symmetry": "Ag", "relative_intensity": null, "raman_active": true, "kinetic_energy": "O 52%, Al 48%", "motion": "stretches Al–O symmetrically"}]}, "ground_state": {"method": "r²SCAN", "program": "dft", "energy_above_hull_meV_per_atom": 0, "magnetic_order": "none"}, "notes_on_the_results": {"notes": ["The second strongest line, at 674 cm⁻¹, is 93% as strong as the strongest, so a small error could make them change places.", "The Born charges, as means over directions and each element's atoms, are 1.19 for Rb, 2.14 for Al and −1.90 for O. A line's dipole needn't follow from the mean Born charges, since their principal values run from 1.59 to 2.65 for Al and from −2.26 to −1.45 for O.", "The remaining notes are on the crystal's structure and ground state.", "Learned potentials relaxed some other structures of this formula and put them higher, and DFT didn't calculate them, so one may still be lower."]}, "run_times": {"this_property": ["r²SCAN DFPT Γ-point phonons, permittivity and Born charges with their ground state (14 atoms, 32 k-points, further k-points of its own for the field's response): 51 s on 4 vCPUs (AMD EPYC 9R45)."]}}